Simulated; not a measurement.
{"formula": "Sr3Pd2Si4", "space_group": "C2/m", "property": "orbital make-up of the electronic states", "method": {"name": "r²SCAN, with Löwdin's projections of the states", "program": "our DFT code", "known_error": "In our tests on 61 crystals, our DFT code and VASP agreed within 0.05 eV on a centre and 1 point on a share nine times in ten, but another choice of orbitals often changes a share by 10 to 60% of itself, and typically moves a centre by 0.1 eV, or by 0.3 for an early metal's d and 0.7 for a metal's p."}, "notes": ["Our DFT code projects the states on free atoms' orbitals, made orthogonal by Löwdin's method, and our own script averages over energy, so counts and shares are approximate.", "A shell's centre is the mean energy of the middle 80% of its filled states, over all its element's atoms, and its marks are the means around their 10% and 90% points. Its count includes its share of the bonds, so a formally empty shell has one too.", "Energies are from the Fermi level, and states are counted down to −12 eV, or −17 for Si 3p. A shell may have gaps between its marks, so its centre is a mean and needn't be a level. Weight in a distant band can pull a mark far out, and the centre too.", "Densities of states are of both spins, and are converged to about 5%, except beside narrow peaks and in dips. Those at the Fermi level are averaged over about 0.1 eV, so beside a steep edge they take in its tail.", "The rest of the states lies in shells that aren't named, such as most elements' outer s, or in no orbital, as between the atoms. Most metals' empty p shells aren't projected on, so their neighbours' counts and shares take in part of that weight.", "The empty d shell of Sr is projected on for the shares, and not for the counts.", "The d shell of Sr is wide enough to take in part of the neighbours' states, so its weight at the Fermi level can be too high."], "values": {"filled_shells": {"Pd 4d": {"electrons_per_atom": 9.4, "centre_eV": -3.57, "lower_mark_eV": -4.8, "upper_mark_eV": -2.2}, "Si 3p": {"electrons_per_atom": 3.3, "centre_eV": -2.68, "lower_mark_eV": -5.9, "upper_mark_eV": -0.6}}, "states_at_the_fermi_level_per_eV_per_atom": 0.32, "mean_states_per_eV_per_atom_in_ranges_from_the_fermi_level": {"−1.5 to 0 eV": 0.48, "−0.3 to 0 eV": 0.31, "0 to 0.3 eV": 0.39, "0 to 1.5 eV": 0.4}, "shares_at_the_fermi_level_percent": {"Si 3p": 45, "Sr 4d": 31, "Pd 4d": 13, "the rest": 11}, "states_at_the_fermi_level_per_eV_per_atom_of_its_element": {"Sr 4d": 0.3, "Pd 4d": 0.19, "Si 3p": 0.33}}, "structure": {"cell": {"a": 12.048, "b": 3.984, "c": 8.809, "beta": 95.76}, "sites": [["Sr", "2a", 0, 0, 0], ["Sr", "4i", 0.3308, 0, 0.3334], ["Pd", "4i", 0.3908, 0, 0.7225], ["Si", "4i", 0.0517, 0, 0.3916], ["Si", "4i", 0.2804, 0, 0.9398]], "relaxed_in": "r²SCAN", "starting_structure": "a calculated one from the Alexandria database"}, "ground_state": {"method": "r²SCAN", "program": "our DFT code", "energy_above_hull_meV_per_atom": 21, "magnetic_order": "none"}, "notes_on_the_results": {"notes": ["Within 1.5 eV of the Fermi level the density of states, per eV and atom and averaged over about 0.1 eV, is highest (0.60) at −1.35 eV. Within 1.5 eV of the Fermi level it is lowest (0.27) at +0.85 eV."]}, "run_times": {"this_property": ["Our DFT code, r²SCAN single point with density of states, 2 runs (9 atoms, 324 k-points, 2,312-point k-mesh for the density of states): 31 to 69 s each on 16 vCPUs (AMD EPYC).", "Of these, the runs added for the analysis of the shells (methods run: r²SCAN) used 8.3 vCPU-minutes.", "Of these, the runs added for the analysis of the Fermi level (methods run: r²SCAN) used 18 vCPU-minutes.", "A calculation may also rest on runs that weren't added for it."]}}